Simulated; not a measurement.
{"formula": "Y12Ge5S28", "space_group": "P1", "property": "relaxed structure and formation energy", "method": {"name": "r²SCAN", "program": "dft", "known_error": "On compounds other than oxides and halides in our tests, it missed measured formation enthalpies by 0.06 eV per atom and volumes by 1.6% on average. Its competing phases and elements may have used any of our builds. Put on one zero, their energies agreed within 0.13 meV per atom in nine of ten, but about one magnetic run in fifty ended in another state."}, "notes": ["A learned potential took the relaxation's first steps, and DFT finished it. No distortion of lower symmetry was looked for, except any that an order of spins or orbitals brings, so the crystal may be unstable against one.", "The hull is built from a list of measured and predicted phases of these elements, in the same method. Most of those were relaxed by a learned potential and then loosely by DFT, which in a few left the potential's cell as it was.", "In our tests the cohesive energies of 22 transition metals missed by 0.4 eV per atom on average, and a compound carries its elements' errors in proportion.", "A label such as Y1 counts that element's sites, in the structure's order.", "The formation energy is relative to hcp Y (ferromagnetic in r²SCAN, unlike the real metal; the moments lower that metal by about 40 meV per Y atom), diamond Ge and orthorhombic S₈.", "Our list of phases has no other structure of this formula, so none was compared.", "The gap in r²SCAN is typically 20 to 30% too narrow, by our tests."], "caution": "Some of these results are doubtful; see the notes after them.", "values": {"formation_energy_eV_per_atom": -1.726, "energy_above_hull_meV_per_atom": 14, "cohesive_energy_eV_per_atom": 5.09, "band_gap_eV": 1.37, "density_g_per_cm3": 3.99, "volume_Å3_per_atom": 21.55, "magnetic_order": "none", "dimensions_of_bonding": 3, "is_polar": true, "nearest_neighbours_Å": {"Ge–S": 2.18, "Y–S": 2.66}, "neighbours": {"Y1, Y3 and Y10": "8 S (7 at 2.71 to 2.95 and 1 at 3.47 to 3.52 Å) [1 more S at 3.82 to 3.92 Å]", "Y2, Y4 and Y9": "8 S at 2.66 to 3.22 Å", "Y5, Y8 and Y11": "8 S at 2.72 to 3.14 Å", "Y6, Y7 and Y12": "7 S at 2.66 to 3.04 Å [more S from 3.79 Å]", "Ge1": "6 S at 2.36 to 2.51 Å [GeS₆ octahedron, angles 85 to 95°]", "Ge2, Ge3, Ge4 and Ge5": "4 S at 2.18 to 2.24 Å [GeS₄ tetrahedron, angles 100 to 118°]", "S1, S3 and S14": "4 Y (3 at 2.66 to 2.77 and 1 at 3.15 to 3.22 Å)", "S2, S5 and S13": "1 Ge at 2.47 to 2.51 Å and 4 Y (3 at 2.72 to 2.90 and 1 at 3.47 to 3.52 Å)", "S4, S6, S7, S8, S9, S11, S15, S16, S17, S18, S19, S20, S21, S22, S23, S24, S25, S26 and S28": "1 Ge at 2.18 to 2.38 Å and 3 Y at 2.73 to 3.19 Å", "S10 and S27": "4 Y (3 at 2.66 to 2.70 and 1 at 3.06 to 3.07 Å)", "S12": "4 Y at 2.68 to 2.98 Å"}, "shortest_distances_of_other_pairs_Å": {"Y–Ge": 3.36, "Y–Y": 3.98}, "lowest_mixture_of_other_formulas": [{"formula": "Y2S3", "space_group": "Ia-3", "share_of_atoms": 0.667, "formation_energy_eV_per_atom": -2.408, "structure_is_by_analogy": true}, {"formula": "GeS2", "space_group": "P2_1/c", "share_of_atoms": 0.333, "formation_energy_eV_per_atom": -0.402, "structure_is_from": "the Materials Project"}], "energy_above_that_mixture_meV_per_atom": 14}, "measured": ["Measured on Y6Ge2.5S14 (alloy, hexagonal, P63): band gap 1.71 eV.", "Measured on Y6Ge2.5S14 (alloy, hexagonal, Dy6Ge2.5S14 type, P63): density 4.04 g/cm³ (X-ray density)."], "structure": {"cell": {"a": 9.775, "b": 11.385, "c": 11.401, "alpha": 62, "beta": 64.61, "gamma": 64.59}, "sites": [["Y", "1a", 0, 0, 0], ["Y", "1a", 0.0026, 0.4674, 0.5137], ["Y", "1a", 0.0721, 0.7038, 0.7107], ["Y", "1a", 0.0826, 0.1915, 0.2282], ["Y", "1a", 0.3536, 0.6536, 0.2114], ["Y", "1a", 0.3556, 0.173, 0.6713], ["Y", "1a", 0.4336, 0.8936, 0.3876], ["Y", "1a", 0.4448, 0.3501, 0.9145], ["Y", "1a", 0.5632, 0.2307, 0.2699], ["Y", "1a", 0.586, 0.7404, 0.7443], ["Y", "1a", 0.853, 0.6101, 0.1669], ["Y", "1a", 0.8668, 0.1335, 0.6317], ["Ge", "1a", 0.2201, 0.6429, 0.9899], ["Ge", "1a", 0.5504, 0.511, 0.4648], ["Ge", "1a", 0.5543, 0.0003, 0.9526], ["Ge", "1a", 0.8844, 0.4297, 0.8724], ["Ge", "1a", 0.8852, 0.9281, 0.3689], ["S", "1a", 0.0633, 0.162, 0.7281], ["S", "1a", 0.0681, 0.6525, 0.2273], ["S", "1a", 0.1159, 0.9552, 0.5238], ["S", "1a", 0.1206, 0.4372, 0.7224], ["S", "1a", 0.1205, 0.4542, 0.0281], ["S", "1a", 0.1226, 0.9347, 0.2183], ["S", "1a", 0.316, 0.1494, 0.9432], ["S", "1a", 0.3168, 0.6687, 0.46], ["S", "1a", 0.317, 0.8234, 0.9462], ["S", "1a", 0.3186, 0.3683, 0.4267], ["S", "1a", 0.3552, 0.635, 0.764], ["S", "1a", 0.3798, 0.1571, 0.2074], ["S", "1a", 0.4639, 0.4817, 0.0563], ["S", "1a", 0.4752, 0.9806, 0.5473], ["S", "1a", 0.5492, 0.3223, 0.6481], ["S", "1a", 0.5536, 0.8174, 0.1433], ["S", "1a", 0.637, 0.4696, 0.2678], ["S", "1a", 0.6479, 0.9665, 0.753], ["S", "1a", 0.6874, 0.6416, 0.4335], ["S", "1a", 0.7092, 0.1202, 0.9137], ["S", "1a", 0.7373, 0.4595, 0.751], ["S", "1a", 0.7443, 0.9628, 0.2402], ["S", "1a", 0.791, 0.6285, 0.9094], ["S", "1a", 0.792, 0.1248, 0.4096], ["S", "1a", 0.8785, 0.2483, 0.0647], ["S", "1a", 0.8921, 0.7352, 0.5506], ["S", "1a", 0.9534, 0.34, 0.3972], ["S", "1a", 0.9863, 0.8033, 0.9277]], "relaxed_in": "r²SCAN", "before_relaxation": {"source": "a calculated one from the Alexandria database", "space_group": "P1", "cell": {"a": 9.813, "b": 11.428, "c": 11.446, "alpha": 61.88, "beta": 64.62, "gamma": 64.59}, "sites": [["Y", "1a", 0, 0, 0], ["Y", "1a", 0.002, 0.4675, 0.5138], ["Y", "1a", 0.0737, 0.7031, 0.7114], ["Y", "1a", 0.0842, 0.1916, 0.2275], ["Y", "1a", 0.353, 0.6535, 0.2126], ["Y", "1a", 0.3547, 0.1744, 0.6714], ["Y", "1a", 0.4355, 0.8941, 0.3868], ["Y", "1a", 0.4463, 0.3502, 0.9149], ["Y", "1a", 0.5633, 0.2315, 0.2707], ["Y", "1a", 0.5858, 0.7411, 0.7456], ["Y", "1a", 0.8539, 0.6094, 0.1668], ["Y", "1a", 0.8674, 0.1337, 0.631], ["Ge", "1a", 0.2205, 0.6425, 0.9908], ["Ge", "1a", 0.5511, 0.5107, 0.4653], ["Ge", "1a", 0.5542, 0.0003, 0.953], ["Ge", "1a", 0.8845, 0.4298, 0.8728], ["Ge", "1a", 0.8858, 0.9278, 0.3696], ["S", "1a", 0.0622, 0.1635, 0.7278], ["S", "1a", 0.0666, 0.6539, 0.2285], ["S", "1a", 0.1173, 0.9556, 0.523], ["S", "1a", 0.1215, 0.4378, 0.721], ["S", "1a", 0.121, 0.454, 0.0268], ["S", "1a", 0.1237, 0.9353, 0.2172], ["S", "1a", 0.3153, 0.1513, 0.9432], ["S", "1a", 0.317, 0.6709, 0.46], ["S", "1a", 0.3171, 0.8242, 0.9471], ["S", "1a", 0.3184, 0.3702, 0.4266], ["S", "1a", 0.3567, 0.6351, 0.7637], ["S", "1a", 0.3816, 0.1578, 0.206], ["S", "1a", 0.4664, 0.482, 0.0563], ["S", "1a", 0.4754, 0.9821, 0.547], ["S", "1a", 0.5496, 0.3209, 0.6499], ["S", "1a", 0.5542, 0.8159, 0.1449], ["S", "1a", 0.6369, 0.4698, 0.2671], ["S", "1a", 0.6463, 0.9683, 0.7516], ["S", "1a", 0.6895, 0.6424, 0.4322], ["S", "1a", 0.7115, 0.1206, 0.912], ["S", "1a", 0.736, 0.4614, 0.7505], ["S", "1a", 0.7433, 0.9647, 0.2399], ["S", "1a", 0.7921, 0.6302, 0.9089], ["S", "1a", 0.7933, 0.1257, 0.4098], ["S", "1a", 0.8788, 0.2471, 0.0665], ["S", "1a", 0.8923, 0.7339, 0.5527], ["S", "1a", 0.9534, 0.3407, 0.396], ["S", "1a", 0.9859, 0.8037, 0.9278]]}}, "notes_on_the_results": {"notes": ["Through its 7 to 8 S, each Y shares faces with 1 to 2 Y and 0 to 1 Ge, edges with 4 Y and 1 Ge, and corners with 5 to 7 Y and 2 to 3 Ge. Through its 6 S, Ge1 shares faces with 6 Y, and corners with 3 Y. Through their 4 S, Ge2 to Ge5 each share edges with 3 Y, and corners with 6 Y.", "The Y₂S₃ in the mixture lies 9 meV per atom below a measured form, which is in space group P2_1/m (COD 4030479).", "No moments survive from a start with parallel spins.", "Whether the band gap is direct is left open, since the calculated cell is nearly 2 copies of a smaller one, whose bands it folds together."]}, "run_times": {"relaxation_and_ground_state": ["The learned potential PET-MAD, first guess at the structure, which DFT may not use (45 atoms): 18 s on 4 vCPUs (AMD EPYC).", "r²SCAN single point, 2 runs (45 atoms): 27 s (12 k-points, spin-polarised) and 43 s (48 k-points) on 16 vCPUs (AMD EPYC).", "r²SCAN relaxation (45 atoms, 12 k-points, 6 steps): 29 s on 16 vCPUs (AMD EPYC).", "r²SCAN single point with band energies, 2 runs (45 atoms, 12 k-points): 44 s (bands at 29 k-points) and 83 s (bands at 82 k-points) on 16 vCPUs (AMD EPYC).", "Together these used 61 vCPU-minutes."]}}